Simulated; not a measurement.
{"formula": "MnAl2O4", "space_group": "Fd-3m", "property": "the elastic constants, and the bulk, shear and Young's moduli", "method": {"name": "small strains, starting from the crystal as relaxed in r²SCAN+U (U = 1.7 eV on Mn)", "program": "our DFT code", "run_in": "r²SCAN+U", "as_run": ["Our DFT code strained the relaxed crystal, in r²SCAN+U."], "in_general": "The cell is strained slightly along each independent direction, its atoms are relaxed, and the elastic constants are read from the stresses, in the ground state's own method and magnetic order. The moduli are Hill's means for a dense polycrystal at 0 K. They say how a perfect crystal gives at first, and nothing of when it yields or breaks. Our DFT code, VASP or ABINIT gives the forces and stresses, and our own scripts fit the constants to them. Outside our DFT code they also relax the atoms, and they correct VASP's stress for its cutoff."}, "notes": ["Our DFT code strained the relaxed crystal, in r²SCAN+U."], "structure": {"origin_choice": 2, "cell": {"a": 8.209}, "sites": [["Mn", "8a", 0.125, 0.125, 0.125], ["Al", "16d", 0.5, 0.5, 0.5], ["O", "32e", 0.2665, 0.2665, 0.2665]], "relaxed_in": "r²SCAN+U (U = 1.7 eV on Mn)", "starting_structure": "a calculated one from the Materials Project"}, "values": {"bulk_modulus_in_GPa": 199, "shear_modulus_in_GPa": 84, "Young's_modulus_in_GPa": 222}, "notes_on_the_results": {"notes": ["Elastic constants in GPa (atoms relaxed under strains of about 1%): C₁₁ = 273, C₁₂ = 162, C₄₄ = 112.", "A polycrystal, by Hill's mean: bulk modulus 199 GPa, shear modulus 84.4 GPa, Young's modulus 222 GPa, Poisson's ratio 0.31."]}, "run_times": {"this_calculation": ["Our DFT code, r²SCAN+U relaxation in a fixed cell for the elastic constants, 2 runs (14 atoms, 5×5×5 k-mesh, spin-polarised, 3 steps): 18 to 26 s each on 16 vCPUs.", "Our DFT code, r²SCAN+U relaxation in a fixed cell for the elastic constants (14 atoms, 5×5×5 k-mesh, spin-polarised, 2 steps): 10 s on 4 vCPUs (AMD EPYC).", "Together these used 12 vCPU-minutes."]}}